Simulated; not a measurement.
{"material": "amorphous Al₅₉Si₂₂La₁₉ oxide", "nominal_atomic_percent": {"Al": 22.61, "La": 7.28, "O": 61.69, "Si": 8.43}, "how_its_cells_were_made": "The learned potential PET-MAD-S 1.6 cooled 6 melts of about 100 atoms (starting temperature 3600 to 4200 K) at 80 to 92 K/ps, with its pressure corrected to DFT's, to 45% of their starting temperature, and then to 300 K in a few ps. VASP, in r²SCAN+rVV10 without spin, then relaxed each glass's atoms and volume at 0 K. Springs kept the hot anions from pairing. So fast a quench leaves more disorder than a real glass has, and the composition may really crystallise or unmix.", "cell": "Number 1 of 6. One cell's values scatter about the glass's.", "atoms_in_the_cell": {"Al": 23, "La": 7, "O": 63, "Si": 9}, "structure": {"method": "A learned potential's quench, last relaxed in r²SCAN+rVV10 by our DFT code.", "cubic_cell_side_angstrom": 10.889, "positions_angstrom": {"Al": [[5.05, 9.36, 0.71], [8.4, 7.13, 8.92], [1.23, 7.7, 5.29], [3.77, 1.96, 6.24], [2.16, 4.81, 7.01], [6.95, 4.59, 2.3], [8.83, 2.06, 1.89], [9.63, 7.91, 6.28], [1.77, 4.77, 1.68], [2.28, 6.55, 10.35], [1.28, 1.72, 2.26], [2.83, 2.35, 10.69], [2.32, 7.9, 2.36], [7.15, 4.71, 7.88], [10.1, 0.39, 0.02], [7.55, 8.42, 0.9], [4.76, 6.37, 1.09], [1.76, 8.52, 7.85], [6.86, 0.48, 1.11], [2.62, 3.16, 4.38], [5.94, 3.38, 0.09], [9.9, 4.85, 7.41], [3.83, 10.56, 2.82]], "La": [[9.61, 5.49, 0.41], [9.56, 5.55, 4.09], [4.73, 7.37, 8.24], [7.87, 1.66, 8.97], [0.65, 0.99, 7.41], [9.75, 9.94, 3.47], [6.26, 8.36, 4.07]], "O": [[9.39, 2.92, 3.39], [1.43, 9.98, 0.15], [8.61, 8.47, 7.8], [4.38, 5.54, 5.25], [1.49, 4.91, 10.54], [0.34, 8.44, 6.89], [2.41, 0.57, 2.68], [8.34, 7.42, 10.63], [7.95, 0.67, 2.56], [6.9, 6.41, 4.97], [5.85, 7.78, 1.1], [1.97, 10.11, 8.61], [8.02, 8.7, 2.59], [4.52, 2.26, 7.77], [8.15, 5.83, 2.29], [2.5, 7.19, 3.97], [0.68, 7.46, 10.72], [3.12, 8.65, 6.64], [1.68, 2.5, 9.36], [9.87, 9.6, 0.58], [4.14, 3.4, 10.24], [5.62, 4.79, 1.11], [6.35, 4.14, 3.85], [10.63, 1.24, 1.57], [2.37, 3.22, 6.18], [4.21, 9.92, 4.46], [2.61, 6.39, 1.38], [1.02, 2.61, 3.81], [2.86, 0.43, 6.32], [7.73, 3.4, 1.21], [10.22, 3.44, 10.23], [4.06, 2.23, 4.57], [8.58, 3.71, 7.83], [6.11, 8.8, 6.7], [6.16, 3.85, 9.14], [4.11, 6.45, 10.34], [10.24, 0.65, 9.17], [3.29, 0.73, 10.58], [2.33, 7.15, 8.69], [0.69, 4.38, 8.02], [5.33, 10.71, 1.93], [3.68, 4.81, 8.01], [8.42, 9.16, 5.49], [2.77, 4.62, 3.35], [8.53, 1.13, 0.24], [4.01, 9.24, 10.11], [1.61, 6.1, 6.02], [10.44, 7.72, 4.61], [0.7, 8.54, 2.2], [3.56, 9.01, 1.89], [6.11, 1.68, 0.0], [4.71, 6.49, 2.92], [6.9, 6.35, 8.42], [10.33, 3.74, 5.71], [2.09, 2.99, 1.29], [6.19, 4.32, 6.51], [7.61, 0.06, 7.43], [9.33, 6.17, 6.38], [9.63, 5.9, 8.91], [0.18, 5.18, 2.22], [6.79, 9.85, 0.15], [10.35, 1.06, 5.25], [1.6, 9.47, 4.81]], "Si": [[2.98, 9.88, 5.53], [0.72, 3.8, 9.57], [3.57, 5.95, 3.91], [0.39, 8.81, 0.62], [4.55, 3.6, 8.65], [2.72, 10.24, 10.06], [10.39, 2.55, 4.62], [6.01, 5.07, 5.11], [7.56, 9.45, 6.92]]}}, "density": {"method": "The volume that VASP's r²SCAN+rVV10 gave after the learned potential's quench.", "known_error": "It was 4% from the measured density (root mean square) in 45 oxide glasses and dense films.", "g_per_cm3": 3.67}, "thermal_conductivity": {"method": "Calculated by the harmonic theory of Allen and Feldman, in r²SCAN+rVV10 without spin, by our plane-wave PAW DFT code. That relaxed the cell's atoms again at its volume, to 0.003 eV/Å, and found its force constants by perturbation theory, at 500 eV and Γ. They were interpolated to 4×4×4 wavevectors, with the long-ranged forces of the Born charges. A mode's diffusivity sums its couplings to the others by the heat flux, and we gave that sum's delta function a Gaussian's standard deviation of 1.4 meV, which is four spacings of the lower half of the modes. The modes have Bose–Einstein statistics, and the structure is frozen at every temperature. Anharmonicity, the long free paths of sound waves, any electrons' heat and a film's interfaces are left out.", "known_error": "It usually reads low, and it failed its check on films. For about 55 bulk oxide glasses at room temperature, it gave a median 0.8 of the measured value, and 0.65 to 1.1 for eight in ten. About a quarter of those were measured as diffusivities, which we multiplied by our own heat capacities. For 19 oxide and nitride films the median was 0.8 too, but that range was 0.5 to 1.6, and it predicted the changes between one laboratory's films no better than assuming none. In–Zn and In–Ga–Zn oxides read 0.45 to 0.75, and no oxide of Hf or Zr could be checked. Other temperatures are nearly unchecked, and the cold values can be much lower still, as Si₃N₄'s was at 100 K.", "at_300_k_w_per_m_k": 0.93, "along_x_y_and_z_at_300_k_w_per_m_k": [0.886, 0.943, 0.962], "by_temperature_w_per_m_k": {"100 K": 0.412, "150 K": 0.607, "200 K": 0.751, "250 K": 0.855, "300 K": 0.93, "400 K": 1.03, "500 K": 1.09, "600 K": 1.12}}, "dielectric_response": {"method": "Perturbation theory in r²SCAN+rVV10 by our DFT code, on a shifted 2×2×2 mesh, with the ions' part from the harmonic modes at Γ. One soft mode can dominate that part in a cell.", "known_error": "These weren't themselves checked against measurements. In 356 oxide cells both constants were a median 2% above those of a method in VASP, whose static constant erred by about 25% against measured oxides. That one was 1.6 to 1.8 times too high for five of nine films with much La or Zr, and only 0.4 to 0.6 of the four highest measured constants, those of Nb₂O₅, SrTa₂O₆, LaLuO₃ and a bismuth borate.", "electronic_dielectric_constant": 2.93, "static_dielectric_constant": 10.6, "mean_born_charges_e": {"Al": 2.75, "La": 3.93, "O": -1.89, "Si": 3.12}}, "run_times": ["r²SCAN+rVV10 relaxation, perturbation theory with a field and Allen–Feldman sums in our DFT code (102 atoms): 367 s on 16 vCPUs (AMD EPYC)."]}